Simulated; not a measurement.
{"formula": "BaVTeO6", "space_group": "P-31c", "property": "refractive index and optical absorption", "method": {"name": "r²SCAN by independent particles, moved to HSE06's gap, without excitons, local fields, phonons or spin–orbit coupling", "program": "dft", "known_error": "We have no test on magnets, and in our tests on 54 other crystals with direct gaps over 1.2 eV, it missed the refractive index measured below the gap by 3% on average."}, "notes": ["The onsets share the error of HSE06's gap. In our tests on seven magnetic oxides of Ti or V, HSE06's gap was 0.9 to 2.2 eV wider than the measured one.", "The remaining notes are on the crystal's structure and ground state.", "r²SCAN can choose the wrong magnetic order, or give one to a crystal that really has none."], "caution": "Some of these results are doubtful; see the notes after them.", "values": {"refractive_index_at_long_wavelengths": 1.91, "electronic_permittivity": 3.63, "refractive_index_at_589_nm": 1.95, "refractive_index_at_589_nm_by_polarisation": {"across c": 1.99, "along c": 1.87}, "birefringence_at_long_wavelengths": 0.1, "birefringence_at_589_nm": 0.125, "abbe_number": 24, "onset_of_direct_absorption_at_1_per_μm_eV": 3.2, "onset_above_band_gap_eV": 0.03, "onset_of_direct_absorption_at_10_per_μm_eV": 4.47, "direct_absorption_at_589_nm_per_μm": 0, "efficiency_of_an_ideal_solar_cell_0.5_μm_thick_by_direct_absorption_percent": 2.2}, "structure": {"cell": {"a": 5.203, "c": 11.444}, "sites": [["Ba", "2b", 0, 0, 0], ["V", "2c", "1/3", "2/3", 0.25], ["Te", "2d", "2/3", "1/3", 0.25], ["O", "12i", -0.0002, 0.3983, 0.654]], "relaxed_in": "r²SCAN", "starting_structure": "a calculated one from the Alexandria database"}, "ground_state": {"method": "r²SCAN", "program": "dft", "energy_above_hull_meV_per_atom": 55, "magnetic_order": "antiferromagnetic"}, "notes_on_the_results": {"notes": ["Every transition is moved up by 2.16 eV, which makes the least direct gap 3.20 eV, as in HSE06. The band gap in HSE06 is 3.17 eV, and without phonons nothing is absorbed between the two.", "The transition across r²SCAN's least direct gap is forbidden or nearly so: its Kane energy 2|p|²/m is under 0.01 eV. No transition at that point up to 3.0 eV higher has a mean Kane energy of 1 eV.", "The polarisations' onsets lie close together: their spread, from where one reaches 1 per μm to where all do, is 0.08 eV.", "Up to 10 eV, the mean ε₂, smoothed, has 5 peaks, of which the lowest in energy and the most prominent are 0.56 at 3.4 eV, 1.1 at 4.5 eV, 3.1 at 6.3 eV and 4.8 at 8.6 eV.", "Sunlight (AM1.5G) offers 1.1 mA/cm² above the band gap of 3.17 eV, of which a film 500 nm thick on a mirror, with no reflection at its front, absorbs 0.8. With only the radiative loss of a perfect absorber with that gap, a film's efficiency would be 2.2%. That is as uncertain as the absorption near the edge.", "The shift exceeds the gap that it corrects, so the strength of the absorption near the edge is uncertain. Where that absorption is strong, the index is uncertain too, even at long wavelengths. In a magnet one shift for all transitions is crude, and those within an ion's own shell, which colour many such crystals, are missing. Its magnetic order, with its orbitals, has less symmetry than the given structure, and so adds to any difference between polarisations. Domains, or warmth, would average that part out. If p, d or f levels of Te form a band edge, spin–orbit coupling mixes them, which can brighten a weak or forbidden transition, though not one that parity forbids.", "The order of its spins splits polarisations that the given structure makes alike, so the spread of the onsets is unsure, and the birefringence may owe something to that order.", "The remaining notes are on the crystal's structure and ground state.", "Without a U, the gap in r²SCAN of a compound with moments on an open d shell can be several times too narrow."]}, "run_times": {"this_property": ["HSE06 single point with band energies (36 atoms, 16 k-points, bands at 5 k-points, spin-polarised): 2.0 min on 32 vCPUs (AMD EPYC).", "r²SCAN single point with independent-particle optics, 2 runs (36 atoms, 96 k-points, spin-polarised): 70 s (1 k-point for the optics, 87 empty bands) and 57 min (152 empty bands) on 16 vCPUs (AMD EPYC).", "Together these used 17 vCPU-hours."]}}